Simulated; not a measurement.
{"formula": "TbRhGe2", "space_group": "Immm", "property": "orbital make-up of the electronic states", "method": {"name": "r²SCAN, with Löwdin's projections of the states", "program": "our DFT code", "known_error": "In our tests on 61 crystals, our DFT code and VASP agreed within 0.05 eV on a centre and 1 point on a share nine times in ten, but another choice of orbitals often changes a share by 10 to 60% of itself, and typically moves a centre by 0.1 eV, or by 0.3 for an early metal's d and 0.7 for a metal's p."}, "notes": ["Our DFT code projects the states on free atoms' orbitals, made orthogonal by Löwdin's method, and our own script averages over energy, so counts and shares are approximate.", "A shell's centre is the mean energy of the middle 80% of its filled states, over all its element's atoms, and its marks are the means around their 10% and 90% points. Its count includes its share of the bonds, so a formally empty shell has one too.", "Energies are from the Fermi level, and states are counted down to −12 eV, or −17 for Tb 5d, Ge 4s and Ge 4p. A shell may have gaps between its marks, so its centre is a mean and needn't be a level. Weight in a distant band can pull a mark far out, and the centre too.", "Densities of states are of both spins, and are converged to about 5%, except beside narrow peaks and in dips. Those at the Fermi level are averaged over about 0.1 eV, so beside a steep edge they take in its tail.", "The rest of the states lies in shells that aren't named, such as most elements' outer s, or in no orbital, as between the atoms. Most metals' empty p shells aren't projected on, so their neighbours' counts and shares take in part of that weight.", "The d shell of Tb is wide enough to take in part of the neighbours' states, so its weight in the filled states and at the Fermi level can be too high.", "The remaining notes are on the crystal's structure and ground state.", "Tb is calculated as trivalent, with its 4f electrons held in the core, so their moment and levels are left out. Its PAW file is pslibrary's, regenerated with an added f projector that was set by agreement with VASP."], "caution": "The crystal's structure or ground state is in some doubt; see the notes after the results.", "structure": {"cell": {"a": 4.278, "b": 8.862, "c": 15.896}, "sites": [["Tb", "4g", 0, 0.2362, 0], ["Tb", "4i", 0, 0, 0.2063], ["Rh", "8l", 0, 0.2479, 0.3535], ["Ge", "4i", 0, 0, 0.4213], ["Ge", "4j", 0.5, 0, 0.0774], ["Ge", "8l", 0, 0.3461, 0.198]], "relaxed_in": "r²SCAN", "starting_structure": "a calculated one from the Open Quantum Materials Database"}, "values": {"filled_shells": {"Tb 5d": {"electrons_per_atom": 2.1, "centre_eV": -2.72, "lower_mark_eV": -8.3, "upper_mark_eV": -0.5}, "Rh 4d": {"electrons_per_atom": 8.4, "centre_eV": -2.92, "lower_mark_eV": -4.9, "upper_mark_eV": -1.2}, "Ge 4s": {"electrons_per_atom": 1.4, "centre_eV": -8.86, "lower_mark_eV": -10.8, "upper_mark_eV": -4.2}, "Ge 4p": {"electrons_per_atom": 2.7, "centre_eV": -3.17, "lower_mark_eV": -6.6, "upper_mark_eV": -0.8}}, "states_at_the_fermi_level_per_eV_per_atom": 0.25, "mean_states_per_eV_per_atom_in_ranges_from_the_fermi_level": {"−1.5 to 0 eV": 0.57, "−0.3 to 0 eV": 0.3, "0 to 0.3 eV": 0.3, "0 to 1.5 eV": 0.29}, "shares_at_the_fermi_level_percent": {"Ge 4p": 33, "Tb 5d": 32, "Rh 4d": 26, "Ge 4s": 4, "the rest": 5}, "states_at_the_fermi_level_per_eV_per_atom_of_its_element": {"Tb 5d": 0.32, "Rh 4d": 0.26, "Ge 4s": 0.021, "Ge 4p": 0.17}}, "ground_state": {"method": "r²SCAN", "program": "our DFT code", "energy_above_hull_meV_per_atom": 0, "magnetic_order_without_4f_moments": "none"}, "notes_on_the_results": {"notes": ["Within 1.5 eV of the Fermi level the density of states, per eV and atom and averaged over about 0.1 eV, is highest (0.77) at −0.75 eV. Within 1.5 eV of the Fermi level it is lowest (0.24) at +1.20 eV.", "The remaining notes are on the crystal's structure and ground state.", "Learned potentials relaxed some other structures of this formula and put them higher, and DFT didn't calculate them, so one may still be lower."]}, "run_times": {"this_property": ["Our DFT code, r²SCAN single point with density of states (16 atoms, 9×9×9 k-mesh, 16×16×16 k-mesh for the density of states): 2.0 min on 16 vCPUs (AMD EPYC)."]}}